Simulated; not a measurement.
{"formula": "W7Co6", "space_group": "R-3m", "property": "optical response and colour of a metal", "method": {"name": "r²SCAN", "program": "dft", "known_error": "In our tests on 21 metals, its reflectance near 633 nm missed the measured one by 4 percentage points in the median, but by 19 to 28 in copper, TiN and AuAl₂, and in an earlier test by 38 in VN."}, "notes": ["The spectrum is that of independent particles, without local fields or spin–orbit coupling. The free electrons' damping isn't calculated, but taken as 0.1 eV. The transitions between bands are smeared by 0.1 eV, and their lifetimes, which would smooth peaks and dips, are left out.", "A reflectance is a flat surface's at normal incidence, and the colour is that of its mirror reflection in daylight. They and ε are means over polarisations. The film is free-standing and has that mean ε, and the sunlight is AM1.5G. The sphere is far smaller than the wavelength, and a value for a range is a mean over photon energy.", "The lowest plasmon is taken as the first energy at which ε₁ rises through zero with an ε₂ under 2, or under 5 if that zero is sharp. The strongest peak of energy loss can lie far higher. Over 8 eV ε₁ often grazes zero, so the plasmon can be many eV wide, and another zero could have counted. Its energy hasn't been tested against measurement.", "The remaining notes are on the crystal's structure and ground state.", "r²SCAN puts the magnetic metals Cr, Fe and Co too low in energy beside many of their compounds, so one that has been made can seem unstable, most of all where that element is among its competing phases."], "values": {"unscreened_plasma_energy_of_free_electrons_eV": 2.54, "least_unscreened_plasma_energy_over_polarisations_eV": 2.09, "polarisation_of_plasmon_and_onset": "across c", "lowest_plasmon_eV": 22.9, "interband_onset_eV": null, "reflectance_percent": {"450 nm": 58, "550 nm": 58, "633 nm": 61, "650 nm": 61}, "permittivity_at_633_nm": {"ε1": -0.61, "ε2": 31}, "interband_ε2": {"0.5 eV": 116, "0.75 eV": 85, "1 eV": 61, "1.25 eV": 59, "1.5 eV": 50, "2 eV": 31, "3 eV": 24, "5 eV": 14}, "plasmonic_quality_−ε1/ε2_at_633_nm": 0.02, "colour_CIELAB": {"L*": 81, "a*": 1, "b*": 1, "C*": 2}, "sunlight_absorbed_by_an_opaque_piece_percent": 36, "daylight_through_a_10_nm_film_percent": 15, "width_of_hyperbolic_range_eV": 0.0, "absorption_of_a_small_sphere_in_water_um2_per_um3": {"400 to 700 nm": 9.5, "700 to 1350 nm": 2.9}, "mean_interband_ε2_from_800_to_2500_nm": 72}, "structure": {"cell": {"a": 4.769, "c": 25.74}, "sites": [["W", "3a", 0, 0, 0], ["W", "6c", 0, 0, 0.1646], ["W", "6c", 0, 0, 0.347], ["W", "6c", 0, 0, 0.4506], ["Co", "18h", 0.1633, 0.8367, 0.7452]], "relaxed_in": "r²SCAN", "starting_structure": "a calculated one from the Open Quantum Materials Database"}, "ground_state": {"method": "r²SCAN", "program": "dft", "energy_above_hull_meV_per_atom": 91, "magnetic_order": "none"}, "notes_on_the_results": {"notes": ["The free electrons' plasma energy is 2.54 eV (2.7 across c and 2.1 along c). The plasmon is given for light polarised across c, where the crystal conducts best. That polarisation's ε₁ first rises through zero at 0.35 eV, but with an ε₂ of 143 that is too damped to count as a plasmon. The lowest zero that is sharp, or has little loss, is the plasmon at 22.90 eV.", "For light polarised across c, the ε₂ of the transitions between bands is already over 1 at 0.3 eV, the lowest energy that is looked at, so no onset is given. A clear window, in which it stays under 1 just above the plasmon, is looked for only where the plasmon lies under 5 eV.", "At 633 nm, by axis, ε is −1.5 + 29i across c and 1.1 + 36i along c.", "The absorption of a small sphere of it in water has no strong, clear peak between 0.5 and 5 eV, but rises to 37 μm² per μm³ by 5 eV. The sphere's plasmon needs ε₁ near −3.5 and a small ε₂.", "From 2.06 eV to 2.44 eV, ε₁ is negative for one polarisation and positive for another, and that is the widest of several such stretches. But to count as hyperbolic it has to be larger in size than ε₂ in both, and no such range is 0.05 eV wide. Within that stretch it comes nearest at 2.20 eV, where ε is 2.7 + 26i across c and −3.2 + 31i along c."]}, "run_times": {"this_property": ["r²SCAN single point with independent-particle optics (13 atoms, 392 k-points, 220 bands, k·p interpolation between the k-points): 4.0 min on 4 vCPUs (AMD EPYC)."]}}